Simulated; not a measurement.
{"formula": "LaRh2IrB", "space_group": "P4/mmm", "property": "plasma frequency and Fermi velocity", "method": {"name": "r²SCAN", "program": "The DFT code and BoltzTraP2 26.3.1", "known_error": "In our tests on 28 metals, its plasma frequencies missed the measured ones by 13% in the median and were mostly too high, most of all in the magnets Fe and FeSn, at 1.7 and 2.6 times the measured."}, "notes": ["BoltzTraP2 interpolated the bands from 576 irreducible k-points. The sums over the Fermi surface are at 300 K, without spin–orbit coupling. The plasma frequency is Drude's, unscreened. All electrons are taken to have one mean free path λ, which isn't calculated. Correlations that make electrons heavier are left out.", "These are the figures of the magnetic order that is given, and can change much with that order."], "caution": "The crystal's structure or ground state is in some doubt; see the notes after the results.", "values": {"plasma_frequency_eV": 3.9, "rms_fermi_velocity_1e5_m_per_s": 3.79, "resistivity_times_mean_free_path_1e-16_ohm_m2": 14.4, "lowest_plasma_frequency_eV": 3.88, "highest_plasma_frequency_eV": 3.91, "resistivity_times_mean_free_path_along_best_axis_1e-16_ohm_m2": 13.7, "resistivity_times_mean_free_path_along_worst_axis_1e-16_ohm_m2": 14.8, "spin_polarisation_of_current_percent": -18}, "structure": {"cell": {"a": 4.299, "c": 4.214}, "sites": [["La", "1a", 0, 0, 0], ["Rh", "2e", 0, 0.5, 0.5], ["Ir", "1c", 0.5, 0.5, 0], ["B", "1d", 0.5, 0.5, 0.5]], "relaxed_in": "r²SCAN", "starting_structure": "a calculated one from the Alexandria database"}, "ground_state": {"method": "r²SCAN", "program": "dft", "energy_above_hull_meV_per_atom": 44, "magnetic_order": "ferromagnetic", "kind_of_order_is_decided_in_this_method": false}, "notes_on_the_results": {"notes": ["The plasma frequency is 3.91 eV in the ab plane and 3.88 along c, with a root mean square of 3.90.", "The resistivity times λ is 14.8 × 10⁻¹⁶ Ω m² in the ab plane and 13.7 along c, with a harmonic mean of 14.4.", "The mean plasma frequency is 2.49 eV for the majority spin and 3.00 eV for the minority spin, which add in squares. In these sums the two spins have 0.27 and 0.36 states per eV and atom, with root-mean-square velocities of 3.68 and 3.88 × 10⁵ m/s. With one relaxation time, the current's spin polarisation is 18%, in favour of the minority spin.", "The remaining notes are on the crystal's structure and ground state.", "The magnetic order is undecided, since the lowest states are too close to rank with confidence. DFT often gives a metal weak moments that the real one lacks, so this one's may not be real.", "The moments vanish in a run with spin–orbit coupling, so the magnetic order that is given may exist only without it."]}, "run_times": {"this_property": ["r²SCAN single point with band energies (5 atoms, 1,024 k-points, bands at 100 k-points, spin-polarised): 24 s on 4 vCPUs (AMD EPYC).", "r²SCAN single point with band energies, 4 runs (5 atoms, 1,024 k-points, spin-polarised): from 12 s to 15 s (both of those: bands at 320 k-points) on 16 vCPUs (AMD EPYC), summing to 54 s.", "BoltzTraP2, band interpolation and Boltzmann transport, 3 runs (5 atoms, 10 bands): from 9 s (100 irreducible k-points) to 12 s (576 irreducible k-points) on 4 vCPUs (AMD EPYC), summing to 31 s.", "Together these used 18 vCPU-minutes."]}}